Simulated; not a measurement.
{"material": "amorphous Ti₆₂Hf₃₈ oxide", "family": "optical oxide films and glasses", "design": {"base": "Ti", "second": "Hf", "second_percent": 38, "third": null, "third_percent": 0, "fourth": null, "fourth_percent": 0}, "nominal_atomic_percent": {"Hf": 12.67, "O": 66.67, "Ti": 20.67}, "method": "The learned potential PET-MAD-S 1.6 cooled 6 melts of about 102 atoms (starting temperature 3800 to 4300 K) at 84 to 94 K/ps, with its pressure corrected to DFT's, to 45% of their starting temperature, and then to 300 K in a few ps. r²SCAN+rVV10 then relaxed each glass's atoms and volume at 0 K. Springs kept the hot anions from pairing. So fast a quench leaves more disorder than a real glass has, and the composition may really crystallise or unmix. VASP then calculated the cells in r²SCAN+rVV10 at one k-point, without spin. A cell counts as relaxed if no force is over 0.15 eV/Å. A learned potential proposes how the ions follow a strain or a field, and directions in which it slides are pinned. That can leave one cell's modulus a fifth too high. The moduli are Voigt's averages, an upper bound. Neighbours are counted within 1.32 times the cation's usual distance to its three nearest anions, and their means are over the cations. The mean bond length averages each kind of bond's median. The formation energy is from the elements' crystals and molecules, whose runs had their own cutoff and k-meshes, with no correction. The electrons' responses are plain r²SCAN's. The spectrum is of independent electrons on a finer mesh, with the empty bands raised by HSE06's shift. Tauc's line is fitted where α is 30,000 to 200,000 per cm, and no gap is given where it ends well below the cells' lowest transitions. The index is at 633 nm, from ε∞ in a finite field, with that spectrum's dispersion.", "check_against_measurements": {"summary": "Against measurements on dense films and bulk glasses of oxides and oxynitrides, this method's mean error, and its root-mean-square error in a change, were: density 1% low and 5% (45 cases); Young's modulus 18% low and 21% (29 cases); index 1% high and 3% (34 cases); dielectric constant κ 3% low and 37% (76 cases); Tauc gap 13% low and 23% (31 cases, and 1 with no value). Over amorphous materials of all sorts, they were 1% high and 2% for 50 bond lengths, and 1% high and 13% for 53 coordination numbers. No formation energy or thermal conductivity was compared.", "properties": {"density": {"bar": "met", "least_change_taken_as_resolved": "12%"}, "Young's modulus": {"bar": "missed, with an error in a change of 21% (23% among films), against a bar of 11% and 64% for predicting no change", "least_change_taken_as_resolved": "26%"}, "refractive index": {"bar": "missed, with an error in a change of 4.1% among films, against a bar of 3.5% and 19% for predicting no change", "least_change_taken_as_resolved": "7%"}, "dielectric constant κ": {"bar": "missed, with an error in a change of 37% (45% among films), against a bar of 15% and 90% for predicting no change", "least_change_taken_as_resolved": "57%"}, "Tauc gap": {"bar": "missed, with an error in a change of 23%, against a bar of 9% and 39% for predicting no change", "least_change_taken_as_resolved": "26%"}, "mean bond length": {"bar": "missed, with an error in a change of 2.7% among films, against a bar of 2% and 22% for predicting no change", "least_change_taken_as_resolved": "4%"}, "mean coordination number": {"bar": "missed, with an error in a change of 13% (15% among films), against a bar of 10% and 69% for predicting no change", "least_change_taken_as_resolved": "17%"}}}, "density_g_per_cm3": {"mean": 6.085, "standard_error": 0.081, "cells": 6}, "youngs_modulus_gpa": {"mean": 131.847, "standard_error": 6.533, "cells": 6}, "refractive_index": {"mean": 2.29, "standard_error": 0.008, "cells": 4}, "static_dielectric_constant": {"mean": 23.337, "standard_error": 0.494, "cells": 4}, "tauc_gap_ev": {"mean": 4.106, "standard_error": 0.046, "cells": 4}, "mean_coordination": {"mean": 5.887, "standard_error": 0.077, "cells": 6}, "mean_bond_length_angstrom": {"mean": 2.006, "standard_error": 0.005, "cells": 6}, "formation_energy_ev_per_atom": {"mean": -3.459, "standard_error": 0.007, "cells": 6}, "reuss_lower_bound_on_youngs_modulus_gpa": 123.809, "neighbours": {"Hf": {"O": {"number": 6.545, "median_distance_angstrom": 2.109}}, "O": {"Hf": {"number": 1.241, "median_distance_angstrom": 2.109}, "Ti": {"number": 1.702, "median_distance_angstrom": 1.93}}, "Ti": {"O": {"number": 5.484, "median_distance_angstrom": 1.93}}}, "spectrum": {"note": "Near and below the gap it includes the defect states that so fast a quench leaves.", "photon_energy_ev": [3.1, 3.6, 4.1, 4.6, 5.1, 5.6, 6.1, 6.6, 7.1], "epsilon_2": [0.0, 0.0, 0.078, 0.75, 2.725, 4.8, 5.551, 5.357, 5.144]}, "notes_on_the_results": {"remarks": ["HSE06's highest filled and lowest empty levels at Γ, which may be a defect's, lie 4.05, 4.07, 3.92, 4.03 eV apart in the cells. It puts the six levels on each side of the gap 1.19 eV further apart, on average, than r²SCAN does.", "Tauc's line is fitted to the cells' mean r²SCAN spectrum of independent electrons, raised by that much, where α is 30,000 to 200,000 cm⁻¹. α first reaches 10,000 cm⁻¹ at 4.20 eV and 100,000 cm⁻¹ at 4.75 eV.", "The cells' own indices are 2.310, 2.272, 2.288, 2.290, and those cells' mean density is 6.187 g/cm³."]}, "run_times": ["melt and quench on the learned potential PET-MAD-S 1.6 (with VASP's single points, to correct its pressure), 6 runs (99 to 102 atoms): 6,796 to 10,091 s each on 4 vCPUs (AMD EPYC, Intel Xeon).", "r²SCAN+rVV10 relaxation in VASP, 6 runs (99 to 102 atoms): 483 to 1,843 s each on 16 vCPUs (AMD EPYC, Intel Xeon).", "r²SCAN response to a field in VASP, 4 runs (102 atoms): 914 to 2,208 s each on 16 vCPUs (AMD EPYC, Intel Xeon).", "r²SCAN+rVV10 force constants in VASP, 4 runs (102 atoms): 738 to 1,289 s each on 16 vCPUs (AMD EPYC, Intel Xeon).", "r²SCAN+rVV10 elastic constants in VASP, 6 runs (99 to 102 atoms): 1,223 to 3,535 s each on 16 vCPUs (AMD EPYC, Intel Xeon).", "HSE06 levels in VASP, 4 runs (102 atoms): 169 to 310 s each on 16 vCPUs (AMD EPYC, Intel Xeon).", "r²SCAN optical spectrum in VASP, 4 runs (102 atoms): 842 to 1,036 s each on 16 vCPUs (AMD EPYC, Intel Xeon)."]}